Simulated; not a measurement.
{"formula": "Mg3Sn2O7", "space_group": "Cmc2_1", "property": "electric field gradients and quadrupole couplings", "method": {"name": "r²SCAN", "program": "dft", "known_error": "In our tests on 74 crystals, 83 quadrupole couplings of various elements lay typically 10% from the measured ones, and within 25% four times in five, though small ones can be far off."}, "notes": ["The gradients are for atoms at rest. Vzz is the tensor's principal value of largest size. A coupling is the size of eQVzz/h, for the isotope's tabulated quadrupole moment Q (Stone, IAEA, INDC(NDS)-0833, 2021). A site's number counts its element's sites in the structure's order.", "Spin–orbit coupling is left out, which can move the gradients at and beside Sn. In our tests it moved some heavy elements' by next to nothing, and Bi's in Bi₂Se₃ by over half.", "The remaining notes are on the crystal's structure and ground state.", "The gap in r²SCAN is typically 20 to 30% too narrow, by our tests."], "caution": "Some of these results are doubtful; see the notes after them.", "values": {"sites": {"Mg1": {"Vzz_1e21_V_per_m2": -1.92, "asymmetry": 0.38, "Vzz_axis": "at 45° to its shortest bond (to O)", "isotope": "25Mg", "quadrupole_coupling_size_MHz": 9.25, "highest_NQR_line_MHz": 2.7}, "Mg2": {"Vzz_1e21_V_per_m2": -1.3, "asymmetry": 0.38, "Vzz_axis": "at 57° to its shortest bond (to O)", "isotope": "25Mg", "quadrupole_coupling_size_MHz": 6.27, "highest_NQR_line_MHz": 1.83}, "Sn": {"Vzz_1e21_V_per_m2": 4.08, "asymmetry": 0.86}, "O1": {"Vzz_1e21_V_per_m2": 6.34, "asymmetry": 0.06, "isotope": "17O", "quadrupole_coupling_size_MHz": 3.93, "highest_NQR_line_MHz": 1.18}, "O2": {"Vzz_1e21_V_per_m2": 7.59, "asymmetry": 0.52, "isotope": "17O", "quadrupole_coupling_size_MHz": 4.7, "highest_NQR_line_MHz": 1.35}, "O3": {"Vzz_1e21_V_per_m2": 7.39, "asymmetry": 0.4, "isotope": "17O", "quadrupole_coupling_size_MHz": 4.57, "highest_NQR_line_MHz": 1.33}, "O4": {"Vzz_1e21_V_per_m2": 5.2, "asymmetry": 0.29, "isotope": "17O", "quadrupole_coupling_size_MHz": 3.22, "highest_NQR_line_MHz": 0.95}}}, "structure": {"cell": {"a": 18.393, "b": 5.312, "c": 5.421}, "sites": [["Mg", "4a", 0, 0.2394, 0], ["Mg", "8b", 0.2002, 0.2651, 0.0958], ["Sn", "8b", 0.1054, 0.2523, 0.5374], ["O", "4a", 0, 0.1225, 0.625], ["O", "8b", 0.077, 0.411, 0.2026], ["O", "8b", 0.1371, 0.0691, 0.8491], ["O", "8b", 0.2075, 0.3806, 0.4626]], "relaxed_in": "r²SCAN", "starting_structure": "a calculated one from the Alexandria database"}, "ground_state": {"method": "r²SCAN", "program": "dft", "energy_above_hull_meV_per_atom": 70, "magnetic_order": "none"}, "notes_on_the_results": {"notes": ["Where the asymmetry is near 1, Vzz's sign and axis say little."]}, "run_times": {"this_property": ["r²SCAN single point with electric field gradients (24 atoms, 189 k-points): 9 s on 16 vCPUs (AMD EPYC)."]}}